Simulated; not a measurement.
{"formula": "LaTaO4", "space_group": "I4_1/a", "property": "Seebeck coefficient against doping and temperature", "of": {"carriers": "electrons"}, "method": {"name": "Boltzmann equation at a constant relaxation time, on HSE06's bands with spin–orbit coupling", "program": "The DFT code and BoltzTraP2 26.3.1", "known_error": "In our only tests with gaps over 1 eV in r²SCAN, on three oxides and TiCoSb, whose gaps reach 2.2 eV, it fell short of all 14 measured coefficients, typically by a third. Our tests had bands that were fitted to HSE06's levels at fewer k-points."}, "notes": ["Each mass is that of one parabolic band with as many electrons and the same conductivity or Seebeck coefficient.", "The values without an axis are for grains of all orientations side by side.", "While one sign of carrier conducts, the coefficient depends on how the relaxation time changes with energy, and not on its length. The second set of values has scattering in proportion to the density of states, which in doped crystals missed measurements by more, nearly always falling short, and sometimes had the wrong sign.", "Doping only moves the Fermi level in the static crystal's bands, which is crude at 10²¹ per cm³. Phonon drag and polarons are left out, and whether the crystal can be so doped or so heated isn't calculated.", "The remaining notes are on the crystal's structure and ground state.", "In a wide-gap oxide of Ti, V, Nb, Ta, Mo or W, the gap in r²SCAN is typically 0 to 15% below the measured edge of absorption, by our tests."], "caution": "Some of these results are doubtful; see the notes after them.", "structure": {"origin_choice": 2, "cell": {"a": 5.408, "c": 11.606}, "sites": [["La", "4a", 0, 0.25, 0.125], ["Ta", "4b", 0, 0.25, 0.625], ["O", "16f", 0.1621, 0.0079, 0.7116]], "relaxed_in": "r²SCAN", "starting_structure": "a calculated one from the Alexandria database"}, "values": {"net_doping_per_cm3": [1e+18, 1e+19, 1e+20, 1e+21], "seebeck_coefficient_microvolt_per_K": {"300 K": [-728, -529, -331, -138], "600 K": [-787, -589, -390, -192], "900 K": [-816, -618, -420, -220]}, "seebeck_coefficient_with_scattering_by_density_of_states_microvolt_per_K": {"300 K": [-728, -530, -332, -130], "600 K": [-766, -568, -369, -165], "900 K": [-788, -590, -391, -189]}, "seebeck_coefficient_by_axis_microvolt_per_K": {"a": {"300 K": [-727, -529, -331, -137], "600 K": [-784, -586, -388, -189], "900 K": [-812, -614, -415, -216]}, "c": {"300 K": [-734, -536, -338, -151], "600 K": [-834, -636, -438, -247], "900 K": [-876, -678, -480, -282]}}, "conductivity_over_relaxation_time_1e18_per_ohm_m_s": {"300 K": [0.01, 0.1, 1.0, 10], "600 K": [0.0097, 0.097, 0.97, 9.5], "900 K": [0.0085, 0.085, 0.85, 8.2]}, "conductivity_over_relaxation_time_by_axis_1e18_per_ohm_m_s": {"a": {"300 K": [0.014, 0.14, 1.4, 14], "600 K": [0.014, 0.14, 1.4, 13], "900 K": [0.012, 0.12, 1.2, 11]}, "c": {"300 K": [0.0012, 0.012, 0.12, 1.3], "600 K": [0.0015, 0.015, 0.15, 1.6], "900 K": [0.0017, 0.017, 0.17, 1.8]}}, "fermi_level_above_the_conduction_band_bottom_eV": {"300 K": [-0.16, -0.1, -0.04, 0.04], "600 K": [-0.37, -0.25, -0.13, 0.01], "900 K": [-0.59, -0.41, -0.23, -0.04]}, "conductivity_mass_in_electron_masses": {"300 K": [2.8, 2.8, 2.8, 2.8], "600 K": [2.9, 2.9, 2.9, 3.0], "900 K": [3.3, 3.3, 3.3, 3.4]}, "seebeck_mass_in_electron_masses": {"300 K": [6.1, 6.1, 6.1, 5.4], "600 K": [4.9, 4.9, 4.8, 4.5], "900 K": [4.1, 4.1, 4.0, 3.8]}, "highest_power_factor_over_relaxation_time_1e10_W_per_m_K2_s": {"300 K": 19, "600 K": 35, "900 K": 40}, "doping_at_that_power_factor_per_cm3": {"300 K": 7e+20, "600 K": 1e+21, "900 K": 1e+21}, "seebeck_coefficient_at_that_power_factor_microvolt_per_K": {"300 K": -163, "600 K": -192, "900 K": -220}, "gap_of_these_bands_eV": 6.35}, "ground_state": {"method": "r²SCAN", "program": "dft", "energy_above_hull_meV_per_atom": 13, "magnetic_order": "none"}, "notes_on_the_results": {"notes": ["HSE06's levels were calculated at every k-point. A rough fit to them, from r²SCAN's bands, served only to choose the first of those k-points.", "The bands have a gap of 6.35 eV, against a gap of 5.17 eV in r²SCAN with spin–orbit coupling. HSE06 places f bands only roughly, so these results would be unreliable if the narrow f bands of La lay near a band edge, which this calculation doesn't tell.", "Within 0.3 eV of their bottom, the conduction bands have minima at a point near k = (0.4, 0.51, 0) (4 valleys) and at the zone-boundary point k = (0, 0, 1) (one valley, shared by 2 bands, 0.15 eV higher). Here k is in the reciprocal axes of the conventional cell. Valleys with a barrier of under 15 meV between them count as one. Where two bands cross, the interpolation can make the crossing look like a valley.", "The sums count the calculated bands' states within 1.2 eV of the band edges, with BoltzTraP2's limit on the Fermi function's argument (fd._FD_XMAX) set to 60. For the second set, our script finds the mean squared velocity at each energy in bins of 0.005 meV, on up to eight randomly shifted k-meshes.", "BoltzTraP2 interpolated the bands from 187 k-points that symmetry leaves distinct, and misses further points near the edges by about 1 meV. As a check, the sums were repeated with those further points in the interpolation, with other random shifts. That changes the given tables of Seebeck coefficients and conductivities by 2% or less, with a coefficient's size taken as at least 86 μV/K and at most 500.", "The highest power factor is sought among the dopings of 10¹⁷ to 10²¹ per cm³ that give the coefficient the carriers' own sign, and leave the Fermi level within 0.5 eV of the gap. At 600 and 900 K it is still rising at one of those limits.", "The remaining notes are on the crystal's structure and ground state.", "The crystal lies 13 meV per atom above another structure of this formula, a measured one (COD 1528966) in space group P2_1/c."]}, "run_times": {"this_property": ["r²SCAN+SOC single point with band energies, 6 runs (12 atoms, 75 k-points): from 8 s (bands at 19 k-points) to 25 s (bands at 78 k-points) on 16 vCPUs (Intel Xeon), summing to 96 s.", "Gaussian-process model of a hybrid's correction to the bands, 4 runs: 1 to 3 s each on 4 vCPUs (AMD EPYC), summing to 9 s.", "HSE06+SOC single point with band energies, 3 runs (12 atoms, 3×3×3 k-mesh, light settings): from 66 s (bands at 15 k-points) to 2.7 min (bands at 19 k-points) on 16 vCPUs, summing to 5.2 min.", "HSE06+SOC single point with band energies, 2 runs (12 atoms, 3×3×3 k-mesh, light settings): 8.1 min (bands at 113 k-points) and 10 min (bands at 114 k-points) on 16 vCPUs (Intel Xeon).", "BoltzTraP2, band interpolation and Boltzmann transport, 2 runs (12 atoms, 15 bands): 26 s (227 irreducible k-points) and 29 s (187 irreducible k-points) on 4 vCPUs (AMD EPYC).", "BoltzTraP2, band interpolation and search for valleys (12 atoms, 15 bands, 187 irreducible k-points): 3 s on 4 vCPUs (AMD EPYC).", "Together these used 6.8 vCPU-hours."]}}